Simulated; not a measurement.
{"formula": "Pr3Co3Ga", "space_group": "Cmcm", "property": "electric field gradients and quadrupole couplings", "method": {"name": "r²SCAN", "program": "our DFT code", "known_error": "In our tests on 74 crystals, none a known magnet or with a U, 83 quadrupole couplings lay typically 10% from the measured ones, but small ones can be far off, and in four salts with nearly degenerate d orbitals Fe's Mössbauer splittings were mostly 1.6 to 3 times too large."}, "notes": ["The gradients are for atoms at rest. Vzz is the tensor's principal value of largest size. A coupling is the size of eQVzz/h, for the isotope's tabulated quadrupole moment Q (Stone, IAEA, INDC(NDS)-0833, 2021). A site's number counts its element's sites in the structure's order.", "The gradients are those of the magnetic state, whose order, uneven filling of the orbitals or slight distortion can give a site a gradient or an asymmetry that the structure's symmetry forbids. Where it makes a site's atoms differ, the largest is given. An NQR line leaves out the hyperfine field of that order, which would split it.", "In our tests on five metals of lanthanides with 4f in the core, each relaxed in both codes, our DFT code's and VASP's gradients at atoms other than the lanthanide and Pt differed by up to a quarter, and small ones and their asymmetries by more.", "Any hyperfine field from the 4f moments of Pr is left out.", "The remaining notes are on the crystal's structure and ground state.", "Pr is calculated as trivalent, with its 4f electrons held in the core, so their moment and levels are left out. Its PAW file is pslibrary's, regenerated with an added f projector that was set by agreement with VASP.", "r²SCAN puts the magnetic metals Cr, Fe and Co too low in energy beside many of their compounds, so one that has been made can seem unstable, most of all where that element is among its competing phases.", "r²SCAN can give a metal moments that are too large, or that the real one lacks, and can choose the wrong order."], "caution": "Some of these results are doubtful; see the notes after them.", "values": {"sites": {"Pr1": {"Vzz_1e21_V_per_m2": null}, "Pr2": {"Vzz_1e21_V_per_m2": null}, "Co1": {"Vzz_1e21_V_per_m2": 0.5, "asymmetry": 0.24, "isotope": "59Co", "quadrupole_coupling_size_MHz": 5.03, "highest_NQR_line_MHz": 1.07}, "Co2": {"Vzz_1e21_V_per_m2": 2.88, "asymmetry": 0.57, "isotope": "59Co", "quadrupole_coupling_size_MHz": 29.2, "highest_NQR_line_MHz": 6.05}, "Ga": {"Vzz_1e21_V_per_m2": -5.74, "asymmetry": 0.9, "Vzz_axis": "along a", "isotope": "69Ga", "quadrupole_coupling_size_MHz": 23.7, "highest_NQR_line_MHz": 13.4}}}, "structure": {"cell": {"a": 4.327, "b": 10.853, "c": 12.731}, "sites": [["Pr", "4c", 0, -0.024, 0.25], ["Pr", "8f", 0, 0.2649, 0.1069], ["Co", "4c", 0, 0.6517, 0.25], ["Co", "8f", 0, 0.4382, 0.5847], ["Ga", "4a", 0, 0, 0]], "relaxed_in": "r²SCAN", "starting_structure": "a calculated one from the Materials Project"}, "ground_state": {"method": "r²SCAN", "program": "our DFT code", "energy_above_hull_meV_per_atom": 79, "magnetic_order_without_4f_moments": "antiferromagnetic"}, "notes_on_the_results": {"notes": ["In 10²¹ V/m², Vzz comes out as +7.7 (asymmetry 0.47) at Pr1 and +14.2 (asymmetry 0.71) at Pr2. That isn't given as a value, since the 4f electrons are frozen as a round shell, which leaves out their own gradient.", "By Löwdin's projections, Ga's p orbital along the axis of Vzz holds 0.96 electrons, and the two across it 0.85 each on average. These counts move charge from anions to cations, so they compare only between sites with like neighbours, and to about 0.03 electron. In our tests an imbalance of under 0.2 electron followed the gradient poorly.", "At Co1 and Co2, a coarser mesh of k-points may change the gradient by up to a quarter, or by 0.04 × 10²¹ V/m² where it is small.", "Where the asymmetry is near 1, Vzz's sign and axis say little.", "The remaining notes are on the crystal's structure and ground state.", "The crystal's relaxation moved far from the starting structure."]}, "run_times": {"this_property": ["Our DFT code, r²SCAN single point with electric field gradients, 2 runs (28 atoms, spin-polarised): 1.8 min (96 k-points) and 2.1 min (162 k-points) on 16 vCPUs (AMD EPYC).", "Our DFT code, r²SCAN single point (28 atoms, 162 k-points, spin-polarised): 3.0 min on 16 vCPUs (AMD EPYC).", "Together these used 1.8 vCPU-hours."]}}